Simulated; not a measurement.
{"formula": "V5Pd4Pt", "space_group": "P4/mmm", "property": "magnetic ground state among collinear orders", "method": {"name": "r²SCAN", "program": "dft", "known_error": "On metals of V to Ni other than oxides and halides in our tests, it told rightly whether a magnet has a net moment or is an antiferromagnet in 82 of 96, made strong magnets' net moments 14% too large on average, and gave moments to 13 of 22 that have no magnetic order. Its competing phases and elements may have used any of our builds. Put on one zero, their energies agreed within 0.13 meV per atom in nine of ten, but about one magnetic run in fifty ended in another state."}, "notes": ["The moments are spins alone, and a site's is that within a sphere whose radius is about 0.4 of its atom's shortest bond.", "A label such as V1 counts that element's sites, in the structure's order.", "The values with spin–orbit coupling rest on a further run, with no atom moved and the spins started along c. All the others leave it out.", "Plain r²SCAN's moments in the antiferromagnetic metals that we tested were about right where the measured ones are large, but 1 to 2 μB too high where those are about 2 μB or less. Plain r²SCAN also gives moments, small or large, to many metals that have no magnetic order."], "caution": "Some of these results are doubtful; see the notes after them.", "values": {"magnetic_order": "antiferromagnetic", "kind_of_order_is_decided_in_this_method": true, "net_moment_μB_per_formula_unit": 0.0, "site_moments_μB": {"V1": [1.38, -1.38], "V2": [1.37, -1.37], "V3": [1.27, -1.27]}, "with_spin_orbit": {"sizes_of_spin_moments_μB": {"V": {"from": 1.26, "to": 1.38}}}, "without_it_on_the_same_k_points": {"sizes_of_spin_moments_μB": {"V": {"from": 1.27, "to": 1.39}}}, "list_of_orders": [{"order": "the ground state's order (spins opposed in all of the V1–V1 pairs at 2.71 Å, none of the V3–V3 pairs at 3.86 Å, none of the V1–V2 pairs at 3.86 Å and none of the V2–V3 pairs at 3.87 Å)", "energy_meV_per_magnetic_atom": -86}, {"order": "spins opposed in all of the V1–V1 pairs at 2.71 Å, all of the V3–V3 pairs at 3.86 Å, none of the V1–V2 pairs at 3.86 Å and none of the V2–V3 pairs at 3.87 Å", "energy_meV_per_magnetic_atom": -79}, {"order": "spins opposed in all of the V1–V1 pairs at 2.71 Å, none of the V3–V3 pairs at 3.86 Å, all of the V1–V2 pairs at 3.86 Å and none of the V2–V3 pairs at 3.87 Å", "energy_meV_per_magnetic_atom": -68}, {"order": "no moments", "energy_meV_per_magnetic_atom": 0}]}, "structure": {"cell": {"a": 2.714, "c": 19.331}, "sites": [["V", "1a", 0, 0, 0], ["V", "2g", 0, 0, 0.1998], ["V", "2g", 0, 0, 0.4001], ["Pd", "2h", 0.5, 0.5, 0.1], ["Pd", "2h", 0.5, 0.5, 0.3], ["Pt", "1d", 0.5, 0.5, 0.5]], "relaxed_in": "r²SCAN", "starting_structure": "a calculated one from the Alexandria database"}, "ground_state": {"method": "r²SCAN", "program": "dft", "energy_above_hull_meV_per_atom": 81}, "notes_on_the_results": {"notes": ["By their coarse meshes of k-points, the list's energies can be several meV off.", "Spins are opposed in all of the V1–V1 pairs at 2.71 Å and in all of the V2–V2 pairs at 2.71 Å. The spins form alternating (110) layers, 1.9 Å apart.", "This is the lowest state found from 40 collinear starts. The list's distances and energies, per V, are from rougher runs with fewer k-points, on one structure close to the final one. With the two compared states relaxed and with the full k-points, this state lies 68 meV per V below the state without moments. The list leaves out further states, from −64 up."]}}